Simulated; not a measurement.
{"formula": "CaPdZn2Ga", "space_group": "Imm2", "property": "plasma frequency and Fermi velocity", "method": {"name": "r²SCAN", "program": "The DFT code and BoltzTraP2 26.3.1", "known_error": "In our tests on 28 metals, its plasma frequencies missed the measured ones by 13% in the median and were mostly too high, most of all in the magnets Fe and FeSn, at 1.7 and 2.6 times the measured."}, "notes": ["BoltzTraP2 interpolated the bands from 980 irreducible k-points. The sums over the Fermi surface are at 300 K, without spin–orbit coupling. The plasma frequency is Drude's, unscreened. All electrons are taken to have one mean free path λ, which isn't calculated. Correlations that make electrons heavier are left out."], "values": {"plasma_frequency_eV": 6.04, "rms_fermi_velocity_1e5_m_per_s": 7.95, "resistivity_times_mean_free_path_1e-16_ohm_m2": 11.4, "lowest_plasma_frequency_eV": 5.47, "highest_plasma_frequency_eV": 6.46, "resistivity_times_mean_free_path_along_best_axis_1e-16_ohm_m2": 9.95, "resistivity_times_mean_free_path_along_worst_axis_1e-16_ohm_m2": 14.8}, "structure": {"cell": {"a": 4.271, "b": 4.278, "c": 10.259}, "sites": [["Ca", "2a", 0, 0, 0], ["Pd", "2b", 0, 0.5, 0.2544], ["Zn", "2a", 0, 0, 0.6218], ["Zn", "2b", 0, 0.5, 0.7493], ["Ga", "2a", 0, 0, 0.3796]], "relaxed_in": "r²SCAN", "starting_structure": "a calculated one from the Alexandria database"}, "ground_state": {"method": "r²SCAN", "program": "dft", "energy_above_hull_meV_per_atom": 75, "magnetic_order": "none"}, "notes_on_the_results": {"notes": ["The plasma frequency is 6.46 eV along b, 6.14 along a and 5.47 along c, with a root mean square of 6.04. On their own k-mesh, these sums have 0.41 states per eV and atom at the Fermi level.", "The resistivity times λ is 9.95 × 10⁻¹⁶ Ω m² along b, 10.6 along a and 14.8 along c, with a harmonic mean of 11.4."]}, "run_times": {"this_property": ["r²SCAN single point with band energies, 4 runs (5 atoms, 480 k-points): from 23 s (bands at 152 k-points) to 31 s (bands at 320 k-points) on 4 vCPUs (AMD EPYC), summing to 1.8 min.", "r²SCAN single point with band energies (5 atoms, 480 k-points, bands at 980 k-points): 13 s on 16 vCPUs (AMD EPYC).", "BoltzTraP2, band interpolation and Boltzmann transport, 3 runs (5 atoms, 5 bands): from 12 s (152 irreducible k-points) to 14 s (980 irreducible k-points) on 4 vCPUs (Intel Xeon), summing to 38 s.", "Together these used 13 vCPU-minutes."]}}